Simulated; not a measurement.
{"material": "amorphous AlLuO₃ on SiGe", "family": "amorphous insulators on silicon, germanium and other cubic channels", "design": {"channel": "SiGe", "host": "Lu", "guest": "Al", "share": 0.5, "nitrogen": 0}, "what": "one periodic stack of amorphous AlLuO₃ and SiGe(001), with two interfaces", "formula": "Al26Lu26Ge44O94Si44", "method": "A stack is periodic, with two abrupt interfaces on SiGe(001), and has no native oxide, interlayer, hydrogen or fixed charge. The insulator has just enough extra anions to take the electrons of the faces' cut bonds. The channel is an unstrained, ordered cell of eight atoms, and not a random alloy. The insulator was melted and quenched between the faces by the learned potential PET-MAD, with every mass set to 25 u, under restraints that keep the channel whole, its back bonds free of anions, the anions apart and the film unpolarised. Then r²SCAN relaxed it for up to about eight steps at one k-point, with the channel's inner planes held, and lined up the two sides by the potentials at their atoms. The insulator's edges are medians over 6 cells of the glass alone, which PET-MAD quenched and r²SCAN relaxed. They are from PBE0 with 1/ε∞ of exact exchange, in one snapshot of PET-MAD's zero-point and 300 K vibrations. The channel's edges are HSE06's at r²SCAN's lattice, with the valence edge raised as spin–orbit coupling raises r²SCAN's. The code is our DFT code, but for the channel's lattice and spin–orbit shift and the glass's ε∞, which are VASP's.", "check_against_measurements": {"summary": "This method failed its check, against internal photoemission from one group on 12 channels and photoemission from seven groups on silicon. Between channels, a change in the insulator's conduction edge over the channel's valence edge was 0.68 eV off (root mean square), where 0.5 was allowed and predicting no change gives 0.70. A change of insulator was 0.69 eV off for electrons, against 0.64, and 0.87 for holes, against 0.92. Without silica, both were about twice as far off as predicting no change. Against internal photoemission, the conduction edges of insulators other than silica lay 0.5 eV too low on silicon, on average, and 0.5 eV too high on germanium. Barriers for holes were 0.7 eV too high on average, and Al₂O₃'s and HfO₂'s on silicon 0.9 to 2.3 eV too high. Nine of the alloy channels weren't compared, SiGe among them. The channel's gap, which the barrier for electrons subtracts, is unchecked, as are the density, the permittivity and the bonds.", "properties": {}}, "caveats": ["The potential feels no long-range field, and it sets where the ions near the interface end up, and so the interface's dipole. Melting eight pairs again in r²SCAN moved their mean barriers by up to 0.7 eV, and the standard errors leave that out.", "A stack has a gap if r²SCAN gives it over 0.3 eV at its one k-point. The others are averaged in, and the mean is unsound if they are the majority.", "By our own rule, a cell is partly crystallised if its cations' strongest Bragg peak is over half a perfect crystal's. Glassy ones have 0.15 to 0.4 of it, and some lie between.", "The hybrid's gaps of these glasses can miss those of real films by about 2 eV either way. Silica's is 9.9 eV against a measured 8.9 (Afanas'ev and Stesmans, 2000)."], "this_stack": {"electron_barrier_ev": 1.722, "hole_barrier_ev": 3.794, "r2scan_gap_at_one_k_point_ev": 0.505}, "mean_of_all_stacks": {"electron_barrier_ev": 2.439, "hole_barrier_ev": 3.077, "percent_with_a_gap": 90.0}, "partly_crystallised": false, "strongest_bragg_peak_of_the_cations": 0.257, "mean_atom_of_the_channel_faces": {"bonds_to_insulator_anions": 2.0, "bonds_to_insulator_cations": 0.0, "bonds_along_the_face": 0.0, "share_with_under_four_bonds": 0.062}, "largest_force_left_ev_angstrom": 0.087, "quench_ps": 14.1, "structure_from_learned_potential": {"lattice_angstrom": [[11.106, 0.0, 0.0], [0.0, 11.106, 0.0], [0.0, 0.0, 31.824]], "sites_fractional": [["Si", 0.9668, 0.9946, 0.4411], ["Ge", 0.2634, 0.2761, 0.4379], ["Si", 0.0308, 0.5234, 0.4373], ["Ge", 0.2305, 0.7419, 0.4423], ["Si", 0.526, 0.0247, 0.4321], ["Ge", 0.7297, 0.233, 0.4396], ["Si", 0.47, 0.4817, 0.4329], ["Ge", 0.7783, 0.7687, 0.4377], ["Si", 0.1228, 0.3804, 0.3924], ["Ge", 0.3795, 0.1308, 0.3929], ["Si", 0.1148, 0.8852, 0.3985], ["Ge", 0.3696, 0.63, 0.3933], ["Si", 0.6177, 0.3763, 0.3943], ["Ge", 0.8726, 0.1249, 0.3922], ["Si", 0.6265, 0.8752, 0.3934], ["Ge", 0.8886, 0.6266, 0.3933], ["Si", 0.0019, 0.2502, 0.3503], ["Ge", 0.245, 0.0014, 0.352], ["Si", 0.0078, 0.7555, 0.3501], ["Ge", 0.2465, 0.5034, 0.3483], ["Si", 0.5041, 0.2521, 0.3487], ["Ge", 0.7464, 0.9999, 0.3483], ["Si", 0.5027, 0.7497, 0.3506], ["Ge", 0.7488, 0.5022, 0.3515], ["Si", 0.1223, 0.125, 0.3054], ["Ge", 0.3778, 0.375, 0.3054], ["Si", 0.1223, 0.625, 0.3054], ["Ge", 0.3778, 0.875, 0.3054], ["Si", 0.6223, 0.125, 0.3054], ["Ge", 0.8778, 0.375, 0.3054], ["Si", 0.6223, 0.625, 0.3054], ["Ge", 0.8778, 0.875, 0.3054], ["Si", 0.0027, 0.0, 0.2617], ["Ge", 0.2472, 0.25, 0.2617], ["Si", 0.0027, 0.5, 0.2617], ["Ge", 0.2472, 0.75, 0.2617], ["Si", 0.5027, 0.0, 0.2617], ["Ge", 0.7472, 0.25, 0.2617], ["Si", 0.5027, 0.5, 0.2617], ["Ge", 0.7472, 0.75, 0.2617], ["Si", 0.1223, 0.375, 0.2181], ["Ge", 0.3778, 0.125, 0.2181], ["Si", 0.1223, 0.875, 0.2181], ["Ge", 0.3778, 0.625, 0.2181], ["Si", 0.6223, 0.375, 0.2181], ["Ge", 0.8778, 0.125, 0.2181], ["Si", 0.6223, 0.875, 0.2181], ["Ge", 0.8778, 0.625, 0.2181], ["Si", 0.0027, 0.25, 0.1745], ["Ge", 0.2472, 0.0, 0.1745], ["Si", 0.0027, 0.75, 0.1745], ["Ge", 0.2472, 0.5, 0.1745], ["Si", 0.5027, 0.25, 0.1745], ["Ge", 0.7472, 0.0, 0.1745], ["Si", 0.5027, 0.75, 0.1745], ["Ge", 0.7472, 0.5, 0.1745], ["Si", 0.1223, 0.125, 0.1309], ["Ge", 0.3778, 0.375, 0.1309], ["Si", 0.1223, 0.625, 0.1309], ["Ge", 0.3778, 0.875, 0.1309], ["Si", 0.6223, 0.125, 0.1309], ["Ge", 0.8778, 0.375, 0.1309], ["Si", 0.6223, 0.625, 0.1309], ["Ge", 0.8778, 0.875, 0.1309], ["Si", 0.9977, 0.005, 0.0877], ["Ge", 0.2562, 0.2378, 0.0884], ["Si", 0.0031, 0.5034, 0.0892], ["Ge", 0.2449, 0.7498, 0.0855], ["Si", 0.5037, 0.9979, 0.0869], ["Ge", 0.7328, 0.2555, 0.0862], ["Si", 0.4966, 0.5058, 0.0835], ["Ge", 0.7437, 0.7505, 0.0894], ["Si", 0.1221, 0.3661, 0.0522], ["Ge", 0.405, 0.1384, 0.0401], ["Si", 0.1148, 0.8783, 0.0437], ["Ge", 0.3699, 0.632, 0.0374], ["Si", 0.6057, 0.3725, 0.0369], ["Ge", 0.8642, 0.1279, 0.0465], ["Si", 0.6173, 0.8638, 0.0443], ["Ge", 0.8777, 0.634, 0.0477], ["Si", 0.9827, 0.2675, 0.0097], ["Ge", 0.2574, 0.0047, 0.0093], ["Si", 0.9681, 0.7786, 0.0021], ["Ge", 0.2418, 0.4744, 0.0033], ["Si", 0.4817, 0.3279, 0.9737], ["Ge", 0.7531, 0.9836, 0.0024], ["Si", 0.5134, 0.7418, 0.9938], ["Ge", 0.7702, 0.4869, 0.0061], ["O", 0.2081, 0.0253, 0.7008], ["Lu", 0.061, 0.4558, 0.7176], ["Al", 0.3611, 0.4275, 0.7117], ["O", 0.0061, 0.9511, 0.5857], ["Al", 0.4578, 0.7769, 0.5773], ["O", 0.1627, 0.4153, 0.6105], ["O", 0.3928, 0.1248, 0.7574], ["O", 0.5114, 0.364, 0.7066], ["O", 0.5668, 0.5598, 0.7925], ["O", 0.1923, 0.2524, 0.488], ["O", 0.1321, 0.1149, 0.7705], ["O", 0.2277, 0.3507, 0.6977], ["O", 0.4813, 0.2062, 0.9438], ["Lu", 0.1484, 0.5306, 0.8371], ["Al", 0.4105, 0.6967, 0.708], ["O", 0.9025, 0.0258, 0.7554], ["Lu", 0.6792, 0.6745, 0.8336], ["O", 0.5939, 0.41, 0.6033], ["Lu", 0.9369, 0.788, 0.6116], ["Lu", 0.4031, 0.7165, 0.8918], ["O", 0.8798, 0.8842, 0.4567], ["O", 0.3318, 0.1097, 0.8435], ["Lu", 0.2483, 0.2539, 0.6334], ["O", 0.5893, 0.664, 0.8916], ["O", 0.7011, 0.5029, 0.5344], ["O", 0.8989, 0.3927, 0.5569], ["O", 0.8985, 0.3805, 0.9935], ["O", 0.3697, 0.8341, 0.6824], ["Al", 0.6371, 0.5486, 0.9268], ["O", 0.126, 0.5987, 0.6802], ["Al", 0.6002, 0.4033, 0.6587], ["O", 0.1178, 0.8188, 0.6517], ["O", 0.965, 0.6276, 0.737], ["O", 0.5628, 0.7634, 0.7125], ["O", 0.9717, 0.2083, 0.8226], ["O", 0.8626, 0.9936, 0.8973], ["O", 0.3393, 0.5941, 0.8418], ["Al", 0.0444, 0.7278, 0.6955], ["Lu", 0.0252, 0.1074, 0.7043], ["Lu", 0.5186, 0.157, 0.7061], ["O", 0.5639, 0.8204, 0.8096], ["Al", 0.2603, 0.0384, 0.7525], ["O", 0.276, 0.9857, 0.6169], ["Lu", 0.8836, 0.5719, 0.5312], ["O", 0.3153, 0.7288, 0.5921], ["Lu", 0.9754, 0.4923, 0.9365], ["Lu", 0.456, 0.0813, 0.5994], ["O", 0.6607, 0.5489, 0.6651], ["O", 0.8166, 0.6675, 0.5839], ["O", 0.894, 0.7521, 0.6745], ["O", 0.3272, 0.2036, 0.5718], ["O", 0.0678, 0.8604, 0.8996], ["Al", 0.8073, 0.3495, 0.869], ["Lu", 0.1984, 0.6017, 0.6196], ["Lu", 0.6467, 0.6006, 0.5997], ["O", 0.2459, 0.0076, 0.9533], ["O", 0.824, 0.0781, 0.6789], ["O", 0.1217, 0.6259, 0.4561], ["O", 0.015, 0.9406, 0.8242], ["O", 0.5059, 0.2976, 0.8232], ["O", 0.3475, 0.3597, 0.9879], ["Al", 0.1117, 0.7152, 0.9196], ["Al", 0.2197, 0.7779, 0.7736], ["O", 0.6758, 0.0287, 0.9558], ["O", 0.1024, 0.1124, 0.8859], ["O", 0.0111, 0.697, 0.963], ["Lu", 0.1859, 0.8665, 0.5716], ["Al", 0.8108, 0.3221, 0.7053], ["O", 0.9571, 0.3562, 0.8879], ["O", 0.2746, 0.7909, 0.4935], ["O", 0.4513, 0.9587, 0.4676], ["O", 0.0681, 0.6884, 0.5784], ["Lu", 0.9788, 0.2703, 0.502], ["O", 0.6204, 0.1192, 0.4528], ["O", 0.7799, 0.2646, 0.4922], ["O", 0.4178, 0.199, 0.6531], ["O", 0.0515, 0.6001, 0.8878], ["O", 0.0739, 0.1971, 0.5579], ["O", 0.5322, 0.4235, 0.9376], ["O", 0.0315, 0.1918, 0.9705], ["Lu", 0.629, 0.3796, 0.7763], ["Lu", 0.3233, 0.2674, 0.8066], ["Lu", 0.0402, 0.0282, 0.9402], ["O", 0.4701, 0.8345, 0.9575], ["Lu", 0.7098, 0.314, 0.5573], ["O", 0.996, 0.0909, 0.4767], ["O", 0.3753, 0.3857, 0.4529], ["Al", 0.7399, 0.1443, 0.634], ["O", 0.5646, 0.0106, 0.6619], ["Lu", 0.477, 0.9941, 0.8242], ["O", 0.1268, 0.7093, 0.8103], ["Lu", 0.4512, 0.0091, 0.9312], ["O", 0.7584, 0.7402, 0.7652], ["O", 0.3803, 0.9011, 0.8757], ["O", 0.1056, 0.8189, 0.7374], ["O", 0.3482, 0.6898, 0.7591], ["O", 0.92, 0.4051, 0.6719], ["Al", 0.2195, 0.1647, 0.5342], ["O", 0.891, 0.8966, 0.9834], ["O", 0.1442, 0.4782, 0.961], ["O", 0.7043, 0.2792, 0.6638], ["O", 0.0448, 0.4388, 0.787], ["O", 0.6409, 0.982, 0.7476], ["Lu", 0.2051, 0.9711, 0.8555], ["O", 0.8541, 0.7634, 0.845], ["Al", 0.725, 0.0677, 0.9043], ["O", 0.7681, 0.4465, 0.736], ["O", 0.7523, 0.691, 0.4867], ["O", 0.5417, 0.6787, 0.5471], ["Al", 0.9975, 0.0735, 0.7961], ["O", 0.381, 0.5626, 0.6833], ["Lu", 0.5607, 0.2897, 0.8864], ["O", 0.6926, 0.4551, 0.8802], ["Al", 0.5284, 0.8604, 0.6672], ["O", 0.0668, 0.171, 0.6415], ["Al", 0.0002, 0.1026, 0.5947], ["O", 0.4354, 0.9172, 0.5541], ["O", 0.5334, 0.5616, 0.4676], ["Al", 0.6292, 0.829, 0.759], ["O", 0.5544, 0.7769, 0.6221], ["O", 0.1924, 0.3388, 0.8498], ["Al", 0.4091, 0.5719, 0.7936], ["Al", 0.765, 0.0677, 0.7319], ["O", 0.5904, 0.6315, 0.9758], ["O", 0.9714, 0.4591, 0.4782], ["Al", 0.3545, 0.9237, 0.5062], ["O", 0.7014, 0.2126, 0.7399], ["O", 0.9434, 0.2675, 0.7355], ["Al", 0.9322, 0.3302, 0.788], ["O", 0.2599, 0.7056, 0.9298], ["O", 0.2322, 0.0103, 0.524], ["Lu", 0.9852, 0.3497, 0.6134], ["Lu", 0.9534, 0.7678, 0.7835], ["Al", 0.6222, 0.6146, 0.5063], ["O", 0.5809, 0.0523, 0.8785], ["O", 0.7403, 0.2221, 0.8923], ["Al", 0.2403, 0.9134, 0.6633], ["O", 0.8631, 0.1839, 0.6002], ["O", 0.7821, 0.5298, 0.9516], ["O", 0.7955, 0.3604, 0.8138], ["O", 0.2837, 0.9184, 0.7893], ["Lu", 0.7818, 0.6246, 0.7099], ["Al", 0.9332, 0.8801, 0.8685], ["O", 0.6365, 0.1503, 0.5914], ["O", 0.3506, 0.4415, 0.7681], ["Al", 0.0676, 0.2551, 0.8662]]}, "structure_after_r2scan": {"lattice_angstrom": [[11.106, 0.0, 0.0], [0.0, 11.106, 0.0], [0.0, 0.0, 31.824]], "sites_fractional": [["Si", 0.9722, 0.9973, 0.4383], ["Ge", 0.2719, 0.2818, 0.4363], ["Si", 0.0333, 0.5245, 0.4356], ["Ge", 0.2316, 0.7432, 0.441], ["Si", 0.5303, 0.0236, 0.4294], ["Ge", 0.7303, 0.2316, 0.4383], ["Si", 0.4781, 0.483, 0.4307], ["Ge", 0.7857, 0.7722, 0.4369], ["Si", 0.1268, 0.3806, 0.392], ["Ge", 0.3816, 0.1321, 0.3924], ["Si", 0.1189, 0.8857, 0.3977], ["Ge", 0.3729, 0.6324, 0.3934], ["Si", 0.6214, 0.3741, 0.3928], ["Ge", 0.8736, 0.1273, 0.3913], ["Si", 0.6322, 0.874, 0.3925], ["Ge", 0.8893, 0.6275, 0.3927], ["Si", 0.0033, 0.2518, 0.3496], ["Ge", 0.2473, 0.0024, 0.351], ["Si", 0.0089, 0.7561, 0.3496], ["Ge", 0.249, 0.5053, 0.348], ["Si", 0.5046, 0.2523, 0.3477], ["Ge", 0.7484, 0.0007, 0.3474], ["Si", 0.5044, 0.7513, 0.3499], ["Ge", 0.7501, 0.5022, 0.3506], ["Si", 0.1223, 0.125, 0.3054], ["Ge", 0.3778, 0.375, 0.3054], ["Si", 0.1223, 0.625, 0.3054], ["Ge", 0.3778, 0.875, 0.3054], ["Si", 0.6223, 0.125, 0.3054], ["Ge", 0.8778, 0.375, 0.3054], ["Si", 0.6223, 0.625, 0.3054], ["Ge", 0.8778, 0.875, 0.3054], ["Si", 0.0027, 0.0, 0.2617], ["Ge", 0.2472, 0.25, 0.2617], ["Si", 0.0027, 0.5, 0.2617], ["Ge", 0.2472, 0.75, 0.2617], ["Si", 0.5027, 0.0, 0.2617], ["Ge", 0.7472, 0.25, 0.2617], ["Si", 0.5027, 0.5, 0.2617], ["Ge", 0.7472, 0.75, 0.2617], ["Si", 0.1223, 0.375, 0.2181], ["Ge", 0.3778, 0.125, 0.2181], ["Si", 0.1223, 0.875, 0.2181], ["Ge", 0.3778, 0.625, 0.2181], ["Si", 0.6223, 0.375, 0.2181], ["Ge", 0.8778, 0.125, 0.2181], ["Si", 0.6223, 0.875, 0.2181], ["Ge", 0.8778, 0.625, 0.2181], ["Si", 0.0027, 0.25, 0.1745], ["Ge", 0.2472, 0.0, 0.1745], ["Si", 0.0027, 0.75, 0.1745], ["Ge", 0.2472, 0.5, 0.1745], ["Si", 0.5027, 0.25, 0.1745], ["Ge", 0.7472, 0.0, 0.1745], ["Si", 0.5027, 0.75, 0.1745], ["Ge", 0.7472, 0.5, 0.1745], ["Si", 0.1223, 0.125, 0.1309], ["Ge", 0.3778, 0.375, 0.1309], ["Si", 0.1223, 0.625, 0.1309], ["Ge", 0.3778, 0.875, 0.1309], ["Si", 0.6223, 0.125, 0.1309], ["Ge", 0.8778, 0.375, 0.1309], ["Si", 0.6223, 0.625, 0.1309], ["Ge", 0.8778, 0.875, 0.1309], ["Si", 0.9988, 0.0031, 0.0877], ["Ge", 0.2582, 0.2356, 0.0885], ["Si", 0.0073, 0.4994, 0.089], ["Ge", 0.2492, 0.7473, 0.0854], ["Si", 0.5059, 0.9945, 0.0867], ["Ge", 0.7356, 0.2525, 0.0857], ["Si", 0.4989, 0.5033, 0.0828], ["Ge", 0.7485, 0.7466, 0.0891], ["Si", 0.1265, 0.3625, 0.051], ["Ge", 0.4134, 0.1407, 0.0398], ["Si", 0.1178, 0.8771, 0.0436], ["Ge", 0.373, 0.6285, 0.0361], ["Si", 0.6109, 0.37, 0.0355], ["Ge", 0.8674, 0.1246, 0.0454], ["Si", 0.6227, 0.8597, 0.0435], ["Ge", 0.8846, 0.6306, 0.0465], ["Si", 0.9885, 0.2612, 0.0085], ["Ge", 0.2672, 0.0033, 0.0097], ["Si", 0.9755, 0.7748, 0.001], ["Ge", 0.2478, 0.4685, 0.0023], ["Si", 0.4901, 0.3247, 0.9723], ["Ge", 0.7599, 0.9767, 0.0015], ["Si", 0.5211, 0.7352, 0.9933], ["Ge", 0.7787, 0.4824, 0.005], ["O", 0.2215, 0.0147, 0.6973], ["Lu", 0.0784, 0.4496, 0.7159], ["Al", 0.3793, 0.4179, 0.7106], ["O", 0.02, 0.9485, 0.5829], ["Al", 0.465, 0.7714, 0.5729], ["O", 0.1751, 0.4129, 0.6076], ["O", 0.4075, 0.1141, 0.7547], ["O", 0.5293, 0.3532, 0.7057], ["O", 0.5827, 0.5521, 0.7911], ["O", 0.2016, 0.2558, 0.4865], ["O", 0.1482, 0.1085, 0.7668], ["O", 0.2451, 0.3429, 0.6963], ["O", 0.4938, 0.2008, 0.9431], ["Lu", 0.1638, 0.5252, 0.8365], ["Al", 0.4245, 0.6857, 0.7058], ["O", 0.9196, 0.0188, 0.7524], ["Lu", 0.6933, 0.6715, 0.8307], ["O", 0.6016, 0.4041, 0.6014], ["Lu", 0.9454, 0.7863, 0.6091], ["Lu", 0.4188, 0.7109, 0.8917], ["O", 0.8853, 0.8884, 0.4556], ["O", 0.3434, 0.1017, 0.8409], ["Lu", 0.2644, 0.2542, 0.6314], ["O", 0.6056, 0.6569, 0.8889], ["O", 0.7127, 0.502, 0.5333], ["O", 0.909, 0.3931, 0.5558], ["O", 0.9049, 0.3729, 0.9905], ["O", 0.3775, 0.8193, 0.6795], ["Al", 0.6483, 0.5413, 0.925], ["O", 0.1439, 0.5903, 0.6774], ["Al", 0.6133, 0.397, 0.6567], ["O", 0.1313, 0.8044, 0.6462], ["O", 0.9813, 0.6205, 0.7337], ["O", 0.5748, 0.7574, 0.7096], ["O", 0.9913, 0.201, 0.8203], ["O", 0.8761, 0.9842, 0.8951], ["O", 0.3553, 0.5897, 0.8404], ["Al", 0.0606, 0.7186, 0.6924], ["Lu", 0.0426, 0.1045, 0.7018], ["Lu", 0.5337, 0.1461, 0.7037], ["O", 0.5804, 0.8176, 0.8062], ["Al", 0.2745, 0.0282, 0.7492], ["O", 0.2893, 0.9748, 0.6132], ["Lu", 0.8983, 0.576, 0.5313], ["O", 0.3204, 0.7228, 0.5854], ["Lu", 0.9835, 0.4875, 0.9352], ["Lu", 0.4692, 0.0758, 0.5975], ["O", 0.6755, 0.5423, 0.6623], ["O", 0.819, 0.6715, 0.5829], ["O", 0.9105, 0.7461, 0.672], ["O", 0.3396, 0.201, 0.5699], ["O", 0.0829, 0.8532, 0.8975], ["Al", 0.8225, 0.34, 0.8673], ["Lu", 0.2019, 0.601, 0.6145], ["Lu", 0.6522, 0.5957, 0.597], ["O", 0.2584, 0.0018, 0.9539], ["O", 0.8394, 0.0735, 0.6754], ["O", 0.1236, 0.6272, 0.4545], ["O", 0.0318, 0.9345, 0.8219], ["O", 0.5226, 0.2837, 0.8212], ["O", 0.3543, 0.3584, 0.984], ["Al", 0.1232, 0.7079, 0.9185], ["Al", 0.2355, 0.7694, 0.771], ["O", 0.6849, 0.0191, 0.9536], ["O", 0.1177, 0.1059, 0.8851], ["O", 0.0211, 0.6951, 0.9615], ["Lu", 0.1957, 0.8649, 0.5661], ["Al", 0.827, 0.3184, 0.7036], ["O", 0.9729, 0.3499, 0.8858], ["O", 0.2745, 0.7925, 0.4929], ["O", 0.456, 0.9494, 0.4631], ["O", 0.0644, 0.6755, 0.5731], ["Lu", 0.9885, 0.2711, 0.4999], ["O", 0.6214, 0.1181, 0.4521], ["O", 0.7872, 0.2636, 0.4903], ["O", 0.4331, 0.1954, 0.6509], ["O", 0.0618, 0.5949, 0.8862], ["O", 0.0863, 0.196, 0.5553], ["O", 0.5432, 0.4174, 0.9355], ["O", 0.0412, 0.1834, 0.9701], ["Lu", 0.6451, 0.3705, 0.7746], ["Lu", 0.3383, 0.2587, 0.804], ["Lu", 0.0541, 0.021, 0.9391], ["O", 0.4797, 0.828, 0.9562], ["Lu", 0.7215, 0.3138, 0.5553], ["O", 0.0049, 0.094, 0.4738], ["O", 0.3835, 0.3896, 0.4525], ["Al", 0.7587, 0.1449, 0.6312], ["O", 0.5661, 0.9998, 0.6587], ["Lu", 0.4917, 0.9897, 0.8226], ["O", 0.1414, 0.7009, 0.8073], ["Lu", 0.4674, 0.0039, 0.9306], ["O", 0.7733, 0.7361, 0.7615], ["O", 0.3963, 0.8949, 0.8743], ["O", 0.1238, 0.8102, 0.7338], ["O", 0.3637, 0.6806, 0.7572], ["O", 0.9375, 0.4012, 0.6705], ["Al", 0.2317, 0.1669, 0.532], ["O", 0.8961, 0.8904, 0.982], ["O", 0.1517, 0.4761, 0.9594], ["O", 0.7242, 0.2787, 0.6608], ["O", 0.0605, 0.4348, 0.7856], ["O", 0.6565, 0.9775, 0.7432], ["Lu", 0.22, 0.9627, 0.8541], ["O", 0.8697, 0.758, 0.8413], ["Al", 0.7393, 0.0587, 0.9027], ["O", 0.7827, 0.4419, 0.7344], ["O", 0.766, 0.692, 0.4861], ["O", 0.5492, 0.6734, 0.5433], ["Al", 0.015, 0.0667, 0.7933], ["O", 0.4027, 0.5502, 0.6819], ["Lu", 0.5765, 0.2813, 0.8851], ["O", 0.7065, 0.4429, 0.8793], ["Al", 0.5342, 0.8499, 0.6639], ["O", 0.0835, 0.1676, 0.6389], ["Al", 0.0161, 0.1001, 0.592], ["O", 0.4483, 0.9138, 0.5505], ["O", 0.5525, 0.5603, 0.4636], ["Al", 0.6439, 0.825, 0.7552], ["O", 0.5567, 0.7666, 0.6188], ["O", 0.2087, 0.3316, 0.8476], ["Al", 0.4251, 0.5649, 0.7923], ["Al", 0.7825, 0.0616, 0.7287], ["O", 0.5946, 0.6247, 0.9735], ["O", 0.9767, 0.4599, 0.4771], ["Al", 0.364, 0.9223, 0.5034], ["O", 0.7199, 0.2068, 0.7367], ["O", 0.9605, 0.2636, 0.7338], ["Al", 0.9498, 0.3243, 0.7866], ["O", 0.2717, 0.696, 0.9275], ["O", 0.2448, 0.013, 0.5212], ["Lu", 0.9986, 0.3465, 0.6113], ["Lu", 0.9688, 0.7626, 0.7799], ["Al", 0.6361, 0.6118, 0.5039], ["O", 0.5947, 0.0471, 0.877], ["O", 0.757, 0.212, 0.8906], ["Al", 0.2517, 0.9021, 0.6595], ["O", 0.8796, 0.1812, 0.597], ["O", 0.7915, 0.5278, 0.9505], ["O", 0.8119, 0.3509, 0.812], ["O", 0.297, 0.9102, 0.787], ["Lu", 0.7971, 0.6174, 0.7068], ["Al", 0.9491, 0.8728, 0.8661], ["O", 0.6511, 0.1458, 0.5903], ["O", 0.3676, 0.4335, 0.7668], ["Al", 0.0841, 0.2481, 0.8647]]}, "definitions": "The barrier for holes is the channel's valence edge less the insulator's, and that for electrons is the insulator's conduction edge less the channel's. By our own rule, the glass's valence edge passes over one filled level for every 20 anions, which in oxides usually puts it 0.2 to 0.7 eV under the highest, and with nitrogen can put it further. Its conduction edge passes over up to as many empty levels that are spread over fewer than ten atoms.", "run_times": ["r²SCAN and HSE06 on the channel's crystal in our DFT code (8 atoms): 40 s on 16 vCPUs (AMD EPYC).", "melt, quench and vibrations of the glass with PET-MAD, 6 runs (110 atoms): 2,992 to 3,443 s each on 4 vCPUs (AMD EPYC).", "r²SCAN relaxation of the glass in our DFT code, 6 runs (110 atoms): 153 to 963 s each on 16 vCPUs (AMD EPYC, Intel Xeon).", "levels of the glass in our DFT code, once with HSE06 and twice with dielectric-dependent PBE0, 6 runs (110 atoms): 305 to 1,086 s each on 16 vCPUs (AMD EPYC, Intel Xeon).", "melt and quench of the insulator on the channel with PET-MAD, 10 runs (234 atoms): 744 to 1,373 s each on 16 vCPUs (AMD EPYC, Intel Xeon).", "r²SCAN relaxation of the stack in our DFT code, 10 runs (234 atoms): 183 to 507 s each on 16 vCPUs (AMD EPYC, Intel Xeon)."]}